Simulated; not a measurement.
{"formula": "Ta6CoAl2", "space_group": "P-62m", "property": "electric field gradients and quadrupole couplings", "method": {"name": "r²SCAN", "program": "dft", "known_error": "In our tests on 74 crystals, 83 quadrupole couplings of various elements lay typically 10% from the measured ones, and within 25% four times in five, though small ones can be far off."}, "notes": ["The gradients are for atoms at rest. Vzz is the tensor's principal value of largest size. A coupling is the size of eQVzz/h, for the isotope's tabulated quadrupole moment Q (Stone, IAEA, INDC(NDS)-0833, 2021). A site's number counts its element's sites in the structure's order.", "Spin–orbit coupling is left out, which can move the gradients at and beside Ta. In our tests it moved some heavy elements' by next to nothing, and Bi's in Bi₂Se₃ by over half.", "The remaining notes are on the crystal's structure and ground state.", "r²SCAN puts the magnetic metals Cr, Fe and Co too low in energy beside many of their compounds, so one that has been made can seem unstable, most of all where that element is among its competing phases."], "caution": "Some of these results are doubtful; see the notes after them.", "structure": {"cell": {"a": 7.222, "c": 3.311}, "sites": [["Ta", "3f", 0.4053, 0, 0], ["Ta", "3g", 0.7481, 0, 0.5], ["Co", "1a", 0, 0, 0], ["Al", "2d", "1/3", "2/3", 0.5]], "relaxed_in": "r²SCAN", "starting_structure": "a calculated one from the Alexandria database"}, "values": {"sites": {"Ta1": {"Vzz_1e21_V_per_m2": 23.1, "asymmetry": 0.58, "isotope": "181Ta", "quadrupole_coupling_size_MHz": 1768, "highest_NQR_line_MHz": 366}, "Ta2": {"Vzz_1e21_V_per_m2": 6.85, "asymmetry": 0.01, "isotope": "181Ta", "quadrupole_coupling_size_MHz": 525, "highest_NQR_line_MHz": 113}, "Co": {"Vzz_1e21_V_per_m2": 4.08, "asymmetry": 0.0, "isotope": "59Co", "quadrupole_coupling_size_MHz": 41.5, "highest_NQR_line_MHz": 8.89}, "Al": {"Vzz_1e21_V_per_m2": 2.15, "asymmetry": 0.0, "Vzz_axis": "along c", "isotope": "27Al", "quadrupole_coupling_size_MHz": 7.63, "highest_NQR_line_MHz": 2.29}}}, "ground_state": {"method": "r²SCAN", "program": "dft", "energy_above_hull_meV_per_atom": 62, "magnetic_order": "none"}, "notes_on_the_results": {"notes": ["By Löwdin's projections, Al's p orbital along the axis of Vzz holds 0.79 electrons, and the two across it 0.91 each on average. These counts move charge from anions to cations, so they compare only between sites with like neighbours, and to about 0.03 electron. In our tests an imbalance of under 0.2 electron followed the gradient poorly.", "At Ta1, Ta2 and Co, a coarser mesh of k-points may change the gradient by up to a quarter, or by 0.04 × 10²¹ V/m² where it is small."]}, "run_times": {"this_property": ["r²SCAN single point with electric field gradients (9 atoms, 3,600 k-points): 21 s on 16 vCPUs (AMD EPYC).", "r²SCAN single point with electric field gradients (9 atoms, 1,539 k-points): 40 s on 4 vCPUs (AMD EPYC).", "r²SCAN single point (9 atoms, 735 k-points): 25 s on 4 vCPUs (AMD EPYC).", "Together these used 9.9 vCPU-minutes."]}}